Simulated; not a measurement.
{"formula": "RbNa2As", "space_group": "Pmmn", "property": "effective masses", "method": {"name": "r²SCAN+rVV10 without spin–orbit coupling or phonons, as the bare bands' conductivity masses, averaged over each edge's carriers at 300 K", "program": "The DFT code and BoltzTraP2 26.3.1", "known_error": "In our tests against HSE06 with spin–orbit coupling, r²SCAN's mean masses were 8% off for the electrons of 12 semiconductors and 13% off for the holes of nine, which were mostly too light."}, "notes": ["A carrier's mass is the harmonic mean over directions.", "The distance to the next band is the least at one k-point, among the states within 0.1 eV of the edge.", "Coordinates of k are in the reciprocal axes of the conventional cell."], "caution": "The crystal's structure or ground state is in some doubt; see the notes after the results.", "values": {"electron_mass_mₑ": 0.13, "electron_masses_by_direction_mₑ": {"along a": 0.12, "along c": 0.12, "along b": 0.15}, "electron_density_of_states_mass_mₑ": 0.12, "effective_density_of_conduction_states_at_300_K_per_cm3": 1.1e+18, "conduction_bottom_at": "Γ", "distance_to_the_next_conduction_band_eV": 0.92, "hole_mass_mₑ": 1.2, "hole_masses_by_direction_mₑ": {"along a": 0.46, "along b": 3.2, "along c": 16}, "hole_density_of_states_mass_mₑ": 3.0, "effective_density_of_valence_states_at_300_K_per_cm3": 1.3e+20, "valence_top_at": "zone-boundary point k = (0, 0, 0.5)", "distance_to_the_next_valence_band_eV": 0.0}, "structure": {"origin_choice": 2, "cell": {"a": 5.054, "b": 6.829, "c": 7.207}, "sites": [["Rb", "2a", 0.25, 0.25, 0.0735], ["Na", "4e", 0.25, 0.0294, 0.6123], ["As", "2b", 0.25, 0.75, 0.2953]], "relaxed_in": "r²SCAN+rVV10", "starting_structure": "a calculated one from the Alexandria database"}, "ground_state": {"method": "r²SCAN+rVV10", "program": "dft", "energy_above_hull_meV_per_atom": 13, "magnetic_order": "none"}, "notes_on_the_results": {"notes": ["The remaining notes are on the crystal's structure and ground state.", "Learned potentials relaxed some other structures of this formula and put them higher, and DFT didn't calculate them, so one may still be lower.", "In r²SCAN+rVV10, a gap as narrow as this crystal's is often half the real one, or less."]}, "run_times": {"this_property": ["r²SCAN+rVV10 single point with band energies, 2 runs (8 atoms, 96 k-points): 11 s (bands at 1 k-point) and 15 s (bands at 48 k-points) on 4 vCPUs (Intel Xeon).", "r²SCAN+rVV10 single point with band energies, 5 runs (8 atoms, 96 k-points): from 5 s (bands at 250 k-points) to 11 s (bands at 320 k-points) on 16 vCPUs, summing to 40 s.", "BoltzTraP2, band interpolation and Boltzmann transport (8 atoms, 5 bands, 788 irreducible k-points): 28 s on 4 vCPUs (AMD EPYC).", "Together these used 14 vCPU-minutes."]}}